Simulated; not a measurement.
{"formula": "CdInIBr4", "space_group": "C2/m", "property": "Bader charges", "method": {"name": "r²SCAN+rVV10, with Bader's analysis of the density", "program": "our DFT code", "known_error": "In our tests on over 100 crystals, our DFT code's and VASP's mean charges of an element differed by 0.01 e in the median, and by about 0.3 e at most, in perchlorates, where our DFT code's match a calculation with all the electrons."}, "notes": ["A Bader charge is not an oxidation state: in a salt it's usually smaller, and in an alloy it also counts how the atoms share the space.", "Our own script averages the atoms' charges, and gives any maximum of the density on a bond between two like atoms of a non-metal or metalloid to those atoms.", "The values leave out spin–orbit coupling.", "The remaining notes are on the crystal's structure and ground state.", "The gap of a halide in r²SCAN+rVV10 is typically 25 to 35% too narrow, by our tests."], "caution": "The crystal's structure or ground state is in some doubt; see the notes after the results.", "values": {"mean_charges_e": {"Cd": 0.93, "In": 1.45, "I": -0.37, "Br": -0.5}, "mean_basin_volumes_Å3": {"Cd": 21.4, "In": 19.2, "I": 48.4, "Br": 39.6}}, "structure": {"cell": {"a": 14.539, "b": 7.958, "c": 9.778, "beta": 102.53}, "sites": [["Cd", "4i", 0.1157, 0, 0.0802], ["In", "4i", 0.3915, 0, 0.7466], ["I", "4i", 0.0399, 0, 0.792], ["Br", "4i", 0.3537, 0, 0.4888], ["Br", "4i", 0.4378, 0, 0.1442], ["Br", "8j", 0.2157, 0.2668, 0.1784]], "relaxed_in": "r²SCAN+rVV10", "starting_structure": "a calculated one from the Alexandria database"}, "ground_state": {"method": "r²SCAN+rVV10", "program": "our DFT code", "energy_above_hull_meV_per_atom": 127, "magnetic_order": "none"}, "notes_on_the_results": {"notes": ["The basins leave out 10% of the cell, where the density is under 0.001 electrons per bohr³.", "The remaining notes are on the crystal's structure and ground state.", "The crystal's relaxation moved far from the starting structure."]}, "run_times": {"this_property": ["Our DFT code, r²SCAN+rVV10 single point with Bader charges (14 atoms, 72 k-points): 23 s on 16 vCPUs (Intel Xeon)."]}}